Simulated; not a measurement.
{"series": "A free film of rock salt (Fm-3m) MgO with (100) faces, 8 layers of cations thick, in a 2×2 cell, at its crystal's own lattice, with n × (HF taken up) on each face of the cell", "what_changes": "the number n", "about": "These values are gathered from the members' own records, and the series may have further members that aren't given here. A pair of members is compared in the methods that have both. The methods disagree on it if two put it in opposite orders, each by more than any stated margin, and it's otherwise too close to tell if one is within that margin. Signs are counted likewise. A percentage is null where the mean size is within the margin. Agreement between methods doesn't show that they're right.", "quantities": [{"quantity": "the mean surface energy of its two faces, against free HF at 0 K, in J/m²", "methods_and_checks": ["Single points, in VASP unless another code is named, on r²SCAN+rVV10 structures that the learned potential PET-MAD searched, at 0 K with static nuclei. One-shot HSE06 is HSE06's energy and levels on r²SCAN+rVV10's orbitals, without self-consistency. It hasn't been checked against measurements. A search with twice the effort, from another seed, found a lower form, by over 0.02 J/m², in 3 of 34 films with an ending or moved ions that keep their phase. The largest gain was 0.09 J/m², or 8% of their mean surface energy. The records give the forms so found, but a film with no such start may have missed as much."], "members": [{"member": "n = 2", "r²SCAN+rVV10": -0.011, "r²SCAN": -0.135, "PBEsol": -0.129, "LDA": -0.169, "one-shot HSE06": -0.125}, {"member": "n = 4", "r²SCAN+rVV10": -1.904, "r²SCAN": -1.989, "PBEsol": -1.741, "LDA": -1.992, "one-shot HSE06": -1.853}], "agreement": {"margin": 0.02, "all methods": {"on_each_member's_sign": {"agree": 1, "disagree": 0, "too_close_to_tell": 1}, "on_each_pair's_order": {"agree": 1, "disagree": 0}}, "r²SCAN against r²SCAN+rVV10": {"on_each_member's_sign": {"agree": 1, "disagree": 0, "too_close_to_tell": 1}, "on_each_pair's_order": {"agree": 1, "disagree": 0}, "mean_difference": -0.105, "mean_absolute_difference_as_percent_of_the_mean_size": 10.9, "mean_absolute_difference_in_changes_between_members_as_percent_of_their_mean_size": 2.1}, "PBEsol against r²SCAN+rVV10": {"on_each_member's_sign": {"agree": 1, "disagree": 0, "too_close_to_tell": 1}, "on_each_pair's_order": {"agree": 1, "disagree": 0}, "mean_difference": 0.0225, "mean_absolute_difference_as_percent_of_the_mean_size": 14.7, "mean_absolute_difference_in_changes_between_members_as_percent_of_their_mean_size": 14.8}, "LDA against r²SCAN+rVV10": {"on_each_member's_sign": {"agree": 1, "disagree": 0, "too_close_to_tell": 1}, "on_each_pair's_order": {"agree": 1, "disagree": 0}, "mean_difference": -0.123, "mean_absolute_difference_as_percent_of_the_mean_size": 12.8, "mean_absolute_difference_in_changes_between_members_as_percent_of_their_mean_size": 3.7}, "one-shot HSE06 against r²SCAN+rVV10": {"on_each_member's_sign": {"agree": 1, "disagree": 0, "too_close_to_tell": 1}, "on_each_pair's_order": {"agree": 1, "disagree": 0}, "mean_difference": -0.0315, "mean_absolute_difference_as_percent_of_the_mean_size": 8.6, "mean_absolute_difference_in_changes_between_members_as_percent_of_their_mean_size": 8.7}}}, {"quantity": "the film's energy over the compound's usual crystal, against free HF at 0 K, in meV per cation", "methods_and_checks": ["Single points, in VASP unless another code is named, on r²SCAN+rVV10 structures that the learned potential PET-MAD searched, at 0 K with static nuclei. One-shot HSE06 is HSE06's energy and levels on r²SCAN+rVV10's orbitals, without self-consistency. It hasn't been checked against measurements. A search with twice the effort, from another seed, found a lower form, by over 0.02 J/m², in 3 of 34 films with an ending or moved ions that keep their phase. The largest gain was 0.09 J/m², or 8% of their mean surface energy. The records give the forms so found, but a film with no such start may have missed as much."], "members": [{"member": "n = 2", "r²SCAN+rVV10": -1.5, "r²SCAN": -18.5, "PBEsol": -17.7, "LDA": -23.1, "one-shot HSE06": -17.1}, {"member": "n = 4", "r²SCAN+rVV10": -260.4, "r²SCAN": -272.0, "PBEsol": -238.0, "LDA": -272.4, "one-shot HSE06": -253.5}], "agreement": {"margin": 3.0, "all methods": {"on_each_member's_sign": {"agree": 1, "disagree": 0, "too_close_to_tell": 1}, "on_each_pair's_order": {"agree": 1, "disagree": 0}}, "r²SCAN against r²SCAN+rVV10": {"on_each_member's_sign": {"agree": 1, "disagree": 0, "too_close_to_tell": 1}, "on_each_pair's_order": {"agree": 1, "disagree": 0}, "mean_difference": -14.3, "mean_absolute_difference_as_percent_of_the_mean_size": 10.9, "mean_absolute_difference_in_changes_between_members_as_percent_of_their_mean_size": 2.1}, "PBEsol against r²SCAN+rVV10": {"on_each_member's_sign": {"agree": 1, "disagree": 0, "too_close_to_tell": 1}, "on_each_pair's_order": {"agree": 1, "disagree": 0}, "mean_difference": 3.1, "mean_absolute_difference_as_percent_of_the_mean_size": 14.7, "mean_absolute_difference_in_changes_between_members_as_percent_of_their_mean_size": 14.9}, "LDA against r²SCAN+rVV10": {"on_each_member's_sign": {"agree": 1, "disagree": 0, "too_close_to_tell": 1}, "on_each_pair's_order": {"agree": 1, "disagree": 0}, "mean_difference": -16.8, "mean_absolute_difference_as_percent_of_the_mean_size": 12.8, "mean_absolute_difference_in_changes_between_members_as_percent_of_their_mean_size": 3.7}, "one-shot HSE06 against r²SCAN+rVV10": {"on_each_member's_sign": {"agree": 1, "disagree": 0, "too_close_to_tell": 1}, "on_each_pair's_order": {"agree": 1, "disagree": 0}, "mean_difference": -4.35, "mean_absolute_difference_as_percent_of_the_mean_size": 8.6, "mean_absolute_difference_in_changes_between_members_as_percent_of_their_mean_size": 8.7}}}, {"quantity": "the film's gap, in eV", "methods_and_checks": ["Single points, in VASP unless another code is named, on r²SCAN+rVV10 structures that the learned potential PET-MAD searched, at 0 K with static nuclei. One-shot HSE06 is HSE06's energy and levels on r²SCAN+rVV10's orbitals, without self-consistency. The crystals' ionisation energies in HSE06, one-shot or self-consistent, against 9 from photoemission on oxides and GaN: 7% off on average (our mark is 10%), and 3 are too large in size; the changes between them are 71% off (mark 50%), and 24 of 27 go the right way. This missed our marks. A search with twice the effort, from another seed, found a lower form, by over 0.02 J/m², in 3 of 34 films with an ending or moved ions that keep their phase. The largest gain was 0.09 J/m², or 8% of their mean surface energy. The records give the forms so found, but a film with no such start may have missed as much. With hydrogen on the faces, the levels depend on which of several nearly tied arrangements is lowest. In 33 of our first 94 watered films with several forms, those within 0.1 eV of each other differed by over 0.5 eV in the vacuum's step, and by up to 1.9 eV, or 30% of an ionisation energy. One-shot gaps are wider than self-consistent ones by 10% in TiO2, 32% in CeO2, and within 5% of them in our other compounds that had both."], "members": [{"member": "n = 2", "r²SCAN+rVV10": 5.0, "one-shot HSE06": 5.9}, {"member": "n = 4", "r²SCAN+rVV10": 4.38, "one-shot HSE06": 5.25}], "agreement": {"margin": 0.05, "one-shot HSE06 against r²SCAN+rVV10": {"on_each_member's_sign": {"agree": 2, "disagree": 0}, "on_each_pair's_order": {"agree": 1, "disagree": 0}, "mean_difference": 0.885, "mean_absolute_difference_as_percent_of_the_mean_size": 18.9, "mean_absolute_difference_in_changes_between_members_as_percent_of_their_mean_size": 4.8}}}, {"quantity": "the crystal's ionisation energy through the film's faces, as their mean, in eV", "methods_and_checks": ["Single points, in VASP unless another code is named, on r²SCAN+rVV10 structures that the learned potential PET-MAD searched, at 0 K with static nuclei. One-shot HSE06 is HSE06's energy and levels on r²SCAN+rVV10's orbitals, without self-consistency. The crystals' ionisation energies in HSE06, one-shot or self-consistent, against 9 from photoemission on oxides and GaN: 7% off on average (our mark is 10%), and 3 are too large in size; the changes between them are 71% off (mark 50%), and 24 of 27 go the right way. This missed our marks. A search with twice the effort, from another seed, found a lower form, by over 0.02 J/m², in 3 of 34 films with an ending or moved ions that keep their phase. The largest gain was 0.09 J/m², or 8% of their mean surface energy. The records give the forms so found, but a film with no such start may have missed as much. With hydrogen on the faces, the levels depend on which of several nearly tied arrangements is lowest. In 33 of our first 94 watered films with several forms, those within 0.1 eV of each other differed by over 0.5 eV in the vacuum's step, and by up to 1.9 eV, or 30% of an ionisation energy. One-shot gaps are wider than self-consistent ones by 10% in TiO2, 32% in CeO2, and within 5% of them in our other compounds that had both."], "members": [{"member": "n = 2", "r²SCAN+rVV10": 6.58, "one-shot HSE06": 7.36}, {"member": "n = 4", "r²SCAN+rVV10": 5.48, "one-shot HSE06": 6.26}], "agreement": {"margin": 0.05, "one-shot HSE06 against r²SCAN+rVV10": {"on_each_member's_sign": {"agree": 2, "disagree": 0}, "on_each_pair's_order": {"agree": 1, "disagree": 0}, "mean_difference": 0.78, "mean_absolute_difference_as_percent_of_the_mean_size": 12.9, "mean_absolute_difference_in_changes_between_members_as_percent_of_their_mean_size": 0.0}}}, {"quantity": "the energy of the change from the bare film, against free HF at 0 K, in eV for each (HF taken up)", "methods_and_checks": ["Single points, in VASP unless another code is named, on r²SCAN+rVV10 structures that the learned potential PET-MAD searched, at 0 K with static nuclei. One-shot HSE06 is HSE06's energy and levels on r²SCAN+rVV10's orbitals, without self-consistency. It hasn't been checked against measurements. A search with twice the effort, from another seed, found a lower form, by over 0.02 J/m², in 3 of 34 films with an ending or moved ions that keep their phase. The largest gain was 0.09 J/m², or 8% of their mean surface energy. The records give the forms so found, but a film with no such start may have missed as much."], "members": [{"member": "n = 2", "r²SCAN+rVV10": -1.417, "r²SCAN": -1.348, "PBEsol": -1.236, "LDA": -1.491, "one-shot HSE06": -1.209}, {"member": "n = 4", "r²SCAN+rVV10": -1.744, "r²SCAN": -1.688, "PBEsol": -1.5, "LDA": -1.743, "one-shot HSE06": -1.55}], "agreement": {"margin": 0.03, "all methods": {"on_each_member's_sign": {"agree": 2, "disagree": 0}, "on_each_pair's_order": {"agree": 1, "disagree": 0}}, "r²SCAN against r²SCAN+rVV10": {"on_each_member's_sign": {"agree": 2, "disagree": 0}, "on_each_pair's_order": {"agree": 1, "disagree": 0}, "mean_difference": 0.0625, "mean_absolute_difference_as_percent_of_the_mean_size": 4.0, "mean_absolute_difference_in_changes_between_members_as_percent_of_their_mean_size": 4.0}, "PBEsol against r²SCAN+rVV10": {"on_each_member's_sign": {"agree": 2, "disagree": 0}, "on_each_pair's_order": {"agree": 1, "disagree": 0}, "mean_difference": 0.213, "mean_absolute_difference_as_percent_of_the_mean_size": 13.4, "mean_absolute_difference_in_changes_between_members_as_percent_of_their_mean_size": 19.3}, "LDA against r²SCAN+rVV10": {"on_each_member's_sign": {"agree": 2, "disagree": 0}, "on_each_pair's_order": {"agree": 1, "disagree": 0}, "mean_difference": -0.0365, "mean_absolute_difference_as_percent_of_the_mean_size": 2.4, "mean_absolute_difference_in_changes_between_members_as_percent_of_their_mean_size": 22.9}, "one-shot HSE06 against r²SCAN+rVV10": {"on_each_member's_sign": {"agree": 2, "disagree": 0}, "on_each_pair's_order": {"agree": 1, "disagree": 0}, "mean_difference": 0.201, "mean_absolute_difference_as_percent_of_the_mean_size": 12.7, "mean_absolute_difference_in_changes_between_members_as_percent_of_their_mean_size": 4.3}}}, {"quantity": "the mean surface stress, in N/m", "methods_and_checks": ["Single points, in VASP unless another code is named, on r²SCAN+rVV10 structures that the learned potential PET-MAD searched, at 0 K with static nuclei. One-shot HSE06 is HSE06's energy and levels on r²SCAN+rVV10's orbitals, without self-consistency. It hasn't been checked against measurements. A search with twice the effort, from another seed, found a lower form, by over 0.02 J/m², in 3 of 34 films with an ending or moved ions that keep their phase. The largest gain was 0.09 J/m², or 8% of their mean surface energy. The records give the forms so found, but a film with no such start may have missed as much."], "members": [{"member": "n = 2", "r²SCAN+rVV10": 2.31}, {"member": "n = 4", "r²SCAN+rVV10": 1.31}]}]}